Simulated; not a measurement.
{"formula": "SrIrAs2", "space_group": "R-3m", "property": "plasma frequency and Fermi velocity", "method": {"name": "r²SCAN", "program": "The DFT code and BoltzTraP2 26.3.1", "known_error": "In our tests on 28 metals, its plasma frequencies missed the measured ones by 13% in the median and were mostly too high, most of all in the magnets Fe and FeSn, at 1.7 and 2.6 times the measured."}, "notes": ["BoltzTraP2 interpolated the bands from 786 irreducible k-points. The sums over the Fermi surface are at 300 K, without spin–orbit coupling. The plasma frequency is Drude's, unscreened. All electrons are taken to have one mean free path λ, which isn't calculated. Correlations that make electrons heavier are left out."], "values": {"plasma_frequency_eV": 3.68, "rms_fermi_velocity_1e5_m_per_s": 5.2, "resistivity_times_mean_free_path_1e-16_ohm_m2": 20.0, "lowest_plasma_frequency_eV": 2.69, "highest_plasma_frequency_eV": 4.09, "resistivity_times_mean_free_path_along_best_axis_1e-16_ohm_m2": 16.5, "resistivity_times_mean_free_path_along_worst_axis_1e-16_ohm_m2": 34.3}, "structure": {"cell": {"a": 4.104, "c": 17.393}, "sites": [["Sr", "3a", 0, 0, 0], ["Ir", "3b", 0, 0, 0.5], ["As", "6c", 0, 0, 0.2207]], "relaxed_in": "r²SCAN", "starting_structure": "a calculated one from the Alexandria database"}, "ground_state": {"method": "r²SCAN", "program": "dft", "energy_above_hull_meV_per_atom": 99, "magnetic_order": "none"}, "notes_on_the_results": {"notes": ["The plasma frequency is 4.09 eV in the ab plane and 2.69 along c, with a root mean square of 3.68. On their own k-mesh, these sums have 0.41 states per eV and atom at the Fermi level.", "The resistivity times λ is 16.5 × 10⁻¹⁶ Ω m² in the ab plane and 34.3 along c, with a harmonic mean of 20.0.", "The remaining notes are on the crystal's structure and ground state.", "Another structure of this formula, one from Alexandria in space group Cmcm, lies 45 meV per atom below the crystal."]}, "run_times": {"this_property": ["r²SCAN single point with band energies, 4 runs (4 atoms, 675 k-points): from 12 s (bands at 133 k-points) to 32 s (bands at 320 k-points) on 4 vCPUs (Intel Xeon), summing to 87 s.", "r²SCAN single point with band energies (4 atoms, 675 k-points, bands at 786 k-points): 10 s on 16 vCPUs (Intel Xeon).", "BoltzTraP2, band interpolation and Boltzmann transport, 3 runs (4 atoms, 3 bands): from 3 s (133 irreducible k-points) to 6 s (786 irreducible k-points) on 4 vCPUs (AMD EPYC), summing to 13 s.", "Together these used 9.3 vCPU-minutes."]}}